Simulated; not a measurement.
{"formula": "K2InP2S7", "space_group": "C2/m", "property": "large polarons", "method": {"name": "r²SCAN+rVV10, by Fröhlich's model and Feynman's solution of it, from the band masses, the Born charges and the vibrations at Γ, with the response to a field in r²SCAN", "program": "dft", "known_error": "In our tests on six simple semiconductors and halides, the electrons' coupling lay within 20% of the value that follows from measurements in five (listed by Devreese, arXiv:cond-mat/0004497) and was half of it in CuCl (whose measured phonon we took from memory), and holes, edges of d or f bands and compounds of Pb, Bi or Po weren't tested."}, "notes": ["Spin–orbit coupling is left out. Where an edge is made of the levels of In, other than s levels, it can change that carrier's mass severalfold, and the other values change with the mass.", "Masses are in electron masses, at the polar phonons' energy from each band edge, and α is the Fröhlich coupling. The model leaves out short-range forces, which can trap a carrier whatever its α.", "Here k is in the reciprocal vectors of the cell that is given.", "The remaining notes are on the crystal's structure and ground state.", "The gap in r²SCAN+rVV10 is typically 20 to 30% too narrow, by our tests."], "values": {"electron_frohlich_coupling": null, "electron_polaron_binding_meV": null, "electron_polaron_mass_m_e": null, "hole_frohlich_coupling": 4.9, "hole_polaron_binding_meV": 134, "hole_polaron_mass_m_e": null, "mean_longitudinal_polar_phonon_meV": 26}, "structure": {"cell": {"a": 14.069, "b": 10.632, "c": 8.605, "beta": 109.15}, "sites": [["K", "8j", 0.1713, 0.2157, 0.6592], ["In", "4g", 0, 0.3116, 0], ["P", "4i", 0.0625, 0, 0.9419], ["P", "4i", 0.3893, 0, 0.6801], ["S", "4i", 0.006, 0, 0.6989], ["S", "4i", 0.267, 0, 0.4805], ["S", "4i", 0.3575, 0, 0.9032], ["S", "8j", 0.029, 0.3378, 0.3077], ["S", "8j", 0.1467, 0.1563, 0.0374]], "relaxed_in": "r²SCAN+rVV10", "starting_structure": "a measured one from the Crystallography Open Database"}, "ground_state": {"method": "r²SCAN+rVV10", "program": "dft", "energy_above_hull_meV_per_atom": 0, "magnetic_order": "none"}, "notes_on_the_results": {"notes": ["ε∞ is 4.22 and ε₀ is 7.86, and 1/ε∞ − 1/ε₀, as a mean over directions, is 0.108. The longitudinal polar modes that screen most lie between 14 and 70 meV. One mean stands for them only roughly.", "Electrons, at the zone-boundary point k = (1, 0, 0): the conductivity mass is 1.2, and α uses ⟨√m⟩² = 1.6. Summed over the polar modes, α is 3.23, and with a mean phonon of 26 meV the length √(ħ/2mω) is 9.6 Å. The polaron is bound by 87.7 meV, and its mass is 3.1. With the band's anisotropy, the coupling adds to the polaron's mass, to first order, as α = 4.30 would in a round band. By direction and band, the masses run from about 0.64 to 16 or more, so one mass stands for them only roughly. The conductivity mass and the polaron's mass are unsure, since they depend on how the band is interpolated and averaged between the calculated directions. None of these numbers for the electrons counts as a value, since in r²SCAN+rVV10 another valley at Γ, or a flat stretch of the band, lies within 0.05 eV of their edge, and the model leaves that out.", "Holes, at Γ: the conductivity mass is 2.5, and α uses ⟨√m⟩² = 3.5. Summed over the polar modes, α is 4.90, and with a mean phonon of 25 meV the length √(ħ/2mω) is 6.5 Å. The polaron is bound by 134 meV, and its mass is 14. With the band's anisotropy, the coupling adds to the polaron's mass, to first order, as α = 6.30 would in a round band. By direction and band, the masses run from about 1.6 to 25 or more, so one mass stands for them only roughly. The polaron's mass counts as no value, since at so strong a coupling it rises steeply with any error in α, and the carrier may trap itself. The conductivity mass and the polaron's mass are unsure, since they depend on how the band is interpolated and averaged between the calculated directions.", "Each band within 0.12 eV of an edge is calculated out to 0.4 Å⁻¹ from it, and interpolated smoothly between the calculated directions. The conductivity mass is from the carriers' mean squared speed in those bands, by Boltzmann's weights. Their kT is set to two fifths of the phonons' energy, so that a parabolic band's current would be carried at that energy.", "For the coupling and the range of masses, a band is taken as a parabola in each direction, which understates α and the polaron's mass where it flattens further out. Where it doesn't reach the phonons' energy, the parabola is fitted where it comes nearest to that, and is rough. In the coupling, a split-off band counts by its Boltzmann factor at 300 K, or is left out if it's over 0.04 eV away and flat in some direction. A polaron's mass is the conductivity mass times the factor that Feynman's whole solution gives for the ellipsoid that best fits its band."]}, "run_times": {"this_property": ["r²SCAN+rVV10 finite-difference Γ-point phonons with their ground state (24 atoms, 30 k-points): 5.9 min on 16 vCPUs (Intel Xeon).", "r²SCAN DFPT permittivity and Born charges with their ground state (24 atoms, 30 k-points, further k-points of its own for the field's response): 32 s on 16 vCPUs (AMD EPYC).", "r²SCAN+rVV10 single point with band energies, 7 runs (24 atoms, 18 k-points): from 4 s (bands at 5 k-points) to 48 s (bands at 105 k-points) on 16 vCPUs, summing to 1.9 min.", "Together these used 2.2 vCPU-hours."]}}